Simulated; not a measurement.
{"formula": "ScInO3", "space_group": "Pnma", "property": "surface energy and band edges", "of": {"face": "(1 2 1)", "termination": "O, with 3 O at 0.31 Å beneath it as cut"}, "method": {"name": "r²SCAN on a slab, with HSE06 for the band edges that are marked so", "program": "dft", "known_error": "In our tests on ten faces, ionisation energies were on average 0.4 eV off in HSE06 and 0.8 in r²SCAN, and up to 1.1 and 1.7 too low (MgO), and seven faces' affinities 0.3 and 0.4 eV off on average, and up to 0.9 and 1.2; the surface energy is untested."}, "notes": ["The band edges are the crystal's own, and leave out the face's states in the gap.", "The cut breaks 9.3 In–O (2.10 to 2.29 Å) and 7.0 Sc–O (2.05 to 2.53 Å) bonds per nm², for the two new faces together.", "The slab is bare and stoichiometric. A learned potential (PET-OMat) chose its cut and starting positions, from which r²SCAN relaxed it, with its middle held. A reconstruction may have been missed.", "The remaining notes are on the crystal's structure and ground state.", "The gap in r²SCAN is typically 20 to 30% too narrow, by our tests."], "caution": "Some of these results are doubtful; see the notes after them.", "structure": {"cell": {"a": 5.539, "b": 8.197, "c": 5.263}, "sites": [["Sc", "4c", 0.0527, 0.25, 0.4791], ["In", "4a", 0, 0, 0], ["O", "4c", 0.4036, 0.25, 0.6642], ["O", "8d", 0.1839, 0.5872, 0.6797]], "relaxed_in": "r²SCAN", "starting_structure": "a guess, made by putting other elements into a known structure and scaling its cell", "slab": {"atoms": 120, "thickness_A": 16.8, "surface_cell": {"a": 7.64, "b": 11.21, "gamma": 92.0}}}, "values": {"surface_energy_J_per_m2": null, "ionisation_energy_eV": 6.73, "electron_affinity_eV": 3.16, "ionisation_energy_hse06_eV": 7.37, "electron_affinity_hse06_eV": 2.92, "gap_at_face_eV": 2.94, "empty_surface_states_below_conduction_bottom_eV": 0.64, "tensile_surface_stress_averaged_over_directions_N_per_m": 2.3, "outer_atoms_move_out_from_slab_middle_A": {"O": -0.11}}, "ground_state": {"method": "r²SCAN", "program": "dft", "energy_above_hull_meV_per_atom": 141, "magnetic_order": "none"}, "notes_on_the_results": {"notes": ["Relaxed in a learned potential, the crystal would itself distort in this face's cell. That may have lowered the surface energy by up to 0.32 J/m², so it isn't given as a value. The slab's free planes may have distorted too, so its other values are less sure.", "Relaxing forms new Sc–O bonds of 2.18 Å in place of severed ones.", "The surface energy isn't converged with thickness: a thinner slab gives 1.2 J/m².", "The surface stress isn't converged with thickness: a thinner slab gives 1.8 N/m.", "The remaining notes are on the crystal's structure and ground state.", "Another structure of this formula, one from OQMD in space group R-3, lies 103 meV per atom below the crystal."]}, "run_times": {"this_property": ["The learned potential PET-OMat, first guess at the structure, which DFT may not use (20 atoms): 15 s on 4 vCPUs (AMD EPYC).", "The learned potential PET-OMat, screening and relaxations of candidate slabs, 4 runs (at most 128 atoms): from 2.7 min (1 face) to 19 min (12 faces) on 16 vCPUs (AMD EPYC), summing to 32 min.", "r²SCAN relaxation in a fixed cell, 6 runs (cell with vacuum): from 24 s (40 atoms, 8 k-points, 5 steps) to 2.2 min (120 atoms, 6 k-points, 11 steps) on 16 vCPUs (AMD EPYC), summing to 6.0 min.", "r²SCAN single point, 12 runs: from 20 s (20 atoms, 880 k-points) to 6.9 min (120 atoms, 64 k-points, cell with vacuum) on 16 vCPUs (AMD EPYC), summing to 16 min.", "r²SCAN single point, 7 runs: from 9 s (20 atoms, 48 k-points) to 31 s (40 atoms, 12 k-points, cell with vacuum) on 4 vCPUs (AMD EPYC), summing to 1.8 min.", "r²SCAN single point with band energies, 3 runs (cell with vacuum): from 55 s (60 atoms, 12 k-points, bands at 22 k-points) to 2.0 min (100 atoms, 12 k-points, bands at 18 k-points) on 16 vCPUs (AMD EPYC), summing to 4.8 min.", "r²SCAN single point with band energies, 2 runs (20 atoms, bands at 1 k-point): 5 s (24 k-points) and 6 s (32 k-points) on 4 vCPUs (AMD EPYC).", "HSE06 single point with band energies (20 atoms, 24 k-points, bands at 2 k-points): 12 s on 16 vCPUs (AMD EPYC).", "HSE06 single point, 2 runs (cell with vacuum): 60 s (40 atoms, 6 k-points) and 2.2 min (80 atoms, 4 k-points) on 16 vCPUs (AMD EPYC).", "Together these used 17 vCPU-hours.", "These runs were for 5 cuts of its faces together."]}}